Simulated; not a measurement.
{"formula": "ScAl3", "space_group": "R-3m", "property": "surface energy and work function", "of": {"face": "(0 1 -1 2)", "terminations": ["2 Al, with ScAl at 0.21 Å beneath it as cut", "Al, with Sc at 0.08 Å beneath it as cut"]}, "method": {"name": "r²SCAN on a slab", "program": "dft", "known_error": "In our r²SCAN tests, work functions were 0.2 eV too low on average and up to 0.7 (37 faces of 16 crystals), and five elements' mean surface energies within 21% of measurement; compounds' are untested."}, "notes": ["The surface stress is rough: in our test on one face of a metal, it went from 0.8 to 1.9 N/m with the mesh and the thickness.", "The cut breaks 22.1 Al–Al (2.76 to 3.08 Å) and 22.1 Sc–Al (2.87 to 2.92 Å) bonds per nm², for the two new faces together.", "The slab's two sides differ, so its energy and stress are their means, and any pair of numbers is in the order of the terminations.", "The slab is bare and stoichiometric. A learned potential (PET-OMat) chose its cut and starting positions, from which r²SCAN relaxed it, with its middle held. A reconstruction may have been missed, and no other thickness was tried."], "values": {"mean_surface_energy_J_per_m2": 1.33, "work_function_eV": [4.3, 4.19], "mean_tensile_surface_stress_averaged_over_directions_N_per_m": 1.8, "outer_atoms_move_out_from_slab_middle_A": [{"Al": 0.08}, {"Al": 0.04}]}, "structure": {"cell": {"a": 5.84, "c": 20.875}, "sites": [["Sc", "3a", 0, 0, 0], ["Sc", "6c", 0, 0, 0.222], ["Al", "9e", 0.5, 0, 0], ["Al", "18h", 0.1576, 0.8424, 0.5555]], "relaxed_in": "r²SCAN", "starting_structure": "a calculated one from the Alexandria database", "slab": {"atoms": 36, "thickness_A": 13.7, "surface_cell": {"a": 5.84, "b": 7.73, "gamma": 90.0}}}, "ground_state": {"method": "r²SCAN", "program": "dft", "energy_above_hull_meV_per_atom": 26, "magnetic_order": "none"}, "notes_on_the_results": {"notes": ["The remaining notes are on the crystal's structure and ground state.", "The crystal lies 26 meV per atom above another structure of this formula, one from the Materials Project in space group Pm-3m."]}, "run_times": {"this_property": ["The learned potential PET-OMat, first guess at the structure, which DFT may not use (12 atoms): 6 s on 4 vCPUs (AMD EPYC).", "The learned potential PET-OMat, screening and relaxations of candidate slabs, 3 runs (at most 112 atoms): from 53 s (1 face) to 3.2 min (13 faces) on 16 vCPUs (Intel Xeon), summing to 5.1 min.", "r²SCAN relaxation in a fixed cell, 4 runs (cell with vacuum): from 10 s (24 atoms, 49 k-points, 4 steps) to 52 s (72 atoms, 21 k-points, 5 steps) on 16 vCPUs (AMD EPYC), summing to 2.5 min.", "r²SCAN single point, 8 runs: from 8 s (12 atoms, 10×10×10 k-mesh) to 67 s (72 atoms, 40 k-points, cell with vacuum) on 16 vCPUs (AMD EPYC), summing to 4.7 min.", "Together these used 3.3 vCPU-hours.", "These runs were for 4 cuts of its faces together."]}}